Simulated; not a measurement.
{"material": "amorphous Hf₀.₈Ge₀.₂O₂ on Si₃Ge", "family": "amorphous insulators on silicon, germanium and other cubic channels", "design": {"channel": "Si3Ge", "host": "Hf", "guest": "Ge", "share": 0.2, "nitrogen": 0}, "what": "one periodic stack of amorphous Hf₀.₈Ge₀.₂O₂ and Si₃Ge(001), with two interfaces", "formula": "Hf32Ge32O96Si64", "method": "A stack is periodic, with two abrupt interfaces on Si₃Ge(001), and has no native oxide, interlayer, hydrogen or fixed charge. The insulator has just enough extra anions to take the electrons of the faces' cut bonds. The channel is an unstrained, ordered cell of eight atoms, and not a random alloy. The insulator was melted and quenched between the faces by the learned potential PET-MAD, with every mass set to 25 u, under restraints that keep the channel whole, its back bonds free of anions, the anions apart and the film unpolarised. Then r²SCAN relaxed it for up to about eight steps at one k-point, with the channel's inner planes held, and lined up the two sides by the potentials at their atoms. The insulator's edges are medians over 6 cells of the glass alone, which PET-MAD quenched and r²SCAN relaxed. They are from PBE0 with 1/ε∞ of exact exchange, in one snapshot of PET-MAD's zero-point and 300 K vibrations. The channel's edges are HSE06's at r²SCAN's lattice, with the valence edge raised as spin–orbit coupling raises r²SCAN's. The code is our DFT code, but for the channel's lattice and spin–orbit shift and the glass's ε∞, which are VASP's.", "check_against_measurements": {"summary": "This method failed its check, against internal photoemission from one group on 12 channels and photoemission from seven groups on silicon. Between channels, a change in the insulator's conduction edge over the channel's valence edge was 0.68 eV off (root mean square), where 0.5 was allowed and predicting no change gives 0.70. A change of insulator was 0.69 eV off for electrons, against 0.64, and 0.87 for holes, against 0.92. Without silica, both were about twice as far off as predicting no change. Against internal photoemission, the conduction edges of insulators other than silica lay 0.5 eV too low on silicon, on average, and 0.5 eV too high on germanium. Barriers for holes were 0.7 eV too high on average, and Al₂O₃'s and HfO₂'s on silicon 0.9 to 2.3 eV too high. Nine of the alloy channels weren't compared, SiGe among them. The channel's gap, which the barrier for electrons subtracts, is unchecked, as are the density, the permittivity and the bonds.", "properties": {}}, "caveats": ["The potential feels no long-range field, and it sets where the ions near the interface end up, and so the interface's dipole. Melting eight pairs again in r²SCAN moved their mean barriers by up to 0.7 eV, and the standard errors leave that out.", "A stack has a gap if r²SCAN gives it over 0.3 eV at its one k-point. The others are averaged in, and the mean is unsound if they are the majority.", "By our own rule, a cell is partly crystallised if its cations' strongest Bragg peak is over half a perfect crystal's. Glassy ones have 0.15 to 0.4 of it, and some lie between.", "The hybrid's gaps of these glasses can miss those of real films by about 2 eV either way. Silica's is 9.9 eV against a measured 8.9 (Afanas'ev and Stesmans, 2000)."], "against_photoemission": "This very pair wasn't compared. In the check's HfO₂ on Si, the insulator's conduction edge over the channel's valence edge is 0.65 eV below the median of 3 series of measurements (whose values span 0.1 eV), and the barrier for holes is 1.12 eV above the median of 6 series of measurements (whose values span 0.6 eV). In the check's Hf₀.₉Si₀.₁O₂ on Si, the insulator's conduction edge over the channel's valence edge is 0.25 eV below one group's measured value, and the barrier for holes is 0.63 eV above one group's measured value. This design may miss by another amount.", "this_stack": {"electron_barrier_ev": 2.087, "hole_barrier_ev": 3.068, "r2scan_gap_at_one_k_point_ev": 0.216}, "mean_of_all_stacks": {"electron_barrier_ev": 1.816, "hole_barrier_ev": 3.338, "percent_with_a_gap": 50.0}, "partly_crystallised": false, "strongest_bragg_peak_of_the_cations": 0.269, "mean_atom_of_the_channel_faces": {"bonds_to_insulator_anions": 2.0, "bonds_to_insulator_cations": 0.062, "bonds_along_the_face": 0.0, "share_with_under_four_bonds": 0.0}, "largest_force_left_ev_angstrom": 0.097, "quench_ps": 13.8, "structure_from_learned_potential": {"lattice_angstrom": [[10.99, 0.0, 0.0], [0.0, 10.99, 0.0], [0.0, 0.0, 32.204]], "sites_fractional": [["Si", 0.0256, 0.0288, 0.4307], ["Si", 0.2334, 0.2302, 0.4268], ["Si", 0.0063, 0.5001, 0.4137], ["Si", 0.2237, 0.6908, 0.4311], ["Si", 0.5325, 0.0347, 0.4302], ["Si", 0.8039, 0.3043, 0.4332], ["Si", 0.547, 0.5215, 0.4268], ["Si", 0.7444, 0.7357, 0.4287], ["Ge", 0.1317, 0.3631, 0.3792], ["Si", 0.3825, 0.1278, 0.3865], ["Ge", 0.1306, 0.8672, 0.3918], ["Si", 0.3842, 0.619, 0.3871], ["Ge", 0.6455, 0.3748, 0.385], ["Si", 0.8828, 0.1385, 0.3891], ["Ge", 0.6238, 0.8753, 0.3886], ["Si", 0.879, 0.6374, 0.3806], ["Si", 0.9981, 0.2457, 0.3396], ["Ge", 0.2541, 0.9982, 0.3443], ["Si", 0.0068, 0.7594, 0.3413], ["Ge", 0.2584, 0.5011, 0.341], ["Si", 0.5049, 0.2539, 0.3432], ["Ge", 0.7538, 0.0051, 0.345], ["Si", 0.4993, 0.7513, 0.3433], ["Ge", 0.7552, 0.5065, 0.3395], ["Si", 0.1236, 0.1264, 0.2986], ["Si", 0.3764, 0.3736, 0.2986], ["Si", 0.1236, 0.6264, 0.2986], ["Si", 0.3764, 0.8736, 0.2986], ["Si", 0.6236, 0.1264, 0.2986], ["Si", 0.8764, 0.3736, 0.2986], ["Si", 0.6236, 0.6264, 0.2986], ["Si", 0.8764, 0.8736, 0.2986], ["Si", 0.9986, 0.0014, 0.2569], ["Si", 0.2514, 0.2486, 0.2569], ["Si", 0.9986, 0.5014, 0.2569], ["Si", 0.2514, 0.7486, 0.2569], ["Si", 0.4986, 0.0014, 0.2569], ["Si", 0.7514, 0.2486, 0.2569], ["Si", 0.4986, 0.5014, 0.2569], ["Si", 0.7514, 0.7486, 0.2569], ["Ge", 0.1236, 0.3736, 0.2142], ["Si", 0.3764, 0.1264, 0.2142], ["Ge", 0.1236, 0.8736, 0.2142], ["Si", 0.3764, 0.6264, 0.2142], ["Ge", 0.6236, 0.3736, 0.2142], ["Si", 0.8764, 0.1264, 0.2142], ["Ge", 0.6236, 0.8736, 0.2142], ["Si", 0.8764, 0.6264, 0.2142], ["Si", 0.9986, 0.2486, 0.1706], ["Ge", 0.2514, 0.0014, 0.1706], ["Si", 0.9986, 0.7486, 0.1706], ["Ge", 0.2514, 0.5014, 0.1706], ["Si", 0.4986, 0.2486, 0.1706], ["Ge", 0.7514, 0.0014, 0.1706], ["Si", 0.4986, 0.7486, 0.1706], ["Ge", 0.7514, 0.5014, 0.1706], ["Si", 0.1236, 0.1264, 0.128], ["Si", 0.3764, 0.3736, 0.128], ["Si", 0.1236, 0.6264, 0.128], ["Si", 0.3764, 0.8736, 0.128], ["Si", 0.6236, 0.1264, 0.128], ["Si", 0.8764, 0.3736, 0.128], ["Si", 0.6236, 0.6264, 0.128], ["Si", 0.8764, 0.8736, 0.128], ["Si", 0.9972, 0.0031, 0.0833], ["Si", 0.2552, 0.2455, 0.0861], ["Si", 0.0022, 0.4971, 0.0884], ["Si", 0.2482, 0.7506, 0.0879], ["Si", 0.5054, 0.9929, 0.0868], ["Si", 0.7586, 0.2434, 0.0831], ["Si", 0.503, 0.497, 0.0844], ["Si", 0.7512, 0.7468, 0.0854], ["Ge", 0.1329, 0.3788, 0.0459], ["Si", 0.3783, 0.1136, 0.046], ["Ge", 0.1132, 0.8608, 0.0435], ["Si", 0.3823, 0.6384, 0.047], ["Ge", 0.6227, 0.3601, 0.0406], ["Si", 0.8922, 0.132, 0.0341], ["Ge", 0.6294, 0.8708, 0.0408], ["Si", 0.8722, 0.6111, 0.0468], ["Si", 0.0185, 0.2887, 0.9925], ["Ge", 0.2665, 0.9679, 0.0035], ["Si", 0.9982, 0.7155, 0.0024], ["Ge", 0.235, 0.5394, 0.0046], ["Si", 0.5096, 0.2136, 0.0005], ["Ge", 0.7321, 0.0162, 0.9932], ["Si", 0.4827, 0.7646, 0.9992], ["Ge", 0.7774, 0.4659, 0.9983], ["O", 0.4106, 0.2676, 0.9689], ["O", 0.1966, 0.0136, 0.9558], ["O", 0.9025, 0.8649, 0.5529], ["O", 0.6797, 0.708, 0.8844], ["O", 0.6497, 0.1258, 0.4331], ["O", 0.962, 0.0175, 0.7021], ["O", 0.7283, 0.8317, 0.7313], ["Hf", 0.641, 0.1468, 0.4989], ["O", 0.787, 0.2026, 0.8372], ["O", 0.2316, 0.2302, 0.5472], ["O", 0.7941, 0.8824, 0.6248], ["Hf", 0.6437, 0.1096, 0.8126], ["Ge", 0.6586, 0.7918, 0.6341], ["O", 0.2931, 0.2245, 0.8822], ["O", 0.3694, 0.4387, 0.5409], ["O", 0.563, 0.2586, 0.5429], ["Ge", 0.3606, 0.5105, 0.6262], ["O", 0.4565, 0.1244, 0.6115], ["O", 0.759, 0.9498, 0.9442], ["Hf", 0.593, 0.3222, 0.7265], ["O", 0.6031, 0.2867, 0.7894], ["Hf", 0.8503, 0.163, 0.7204], ["Hf", 0.5434, 0.4457, 0.5306], ["O", 0.6725, 0.6931, 0.7988], ["O", 0.9002, 0.3692, 0.98], ["O", 0.1399, 0.4685, 0.5147], ["Hf", 0.6041, 0.9777, 0.7223], ["O", 0.6456, 0.6284, 0.4391], ["Ge", 0.9084, 0.2777, 0.8149], ["Hf", 0.7165, 0.5098, 0.6386], ["O", 0.4095, 0.7208, 0.7983], ["O", 0.5382, 0.6258, 0.543], ["O", 0.5393, 0.5023, 0.7409], ["O", 0.2892, 0.3039, 0.4662], ["O", 0.5064, 0.0669, 0.7695], ["O", 0.0315, 0.65, 0.5671], ["Hf", 0.799, 0.8621, 0.7902], ["Hf", 0.2065, 0.3322, 0.8325], ["Ge", 0.873, 0.4661, 0.7438], ["Hf", 0.6273, 0.67, 0.7342], ["Hf", 0.2882, 0.2105, 0.6042], ["O", 0.2796, 0.6987, 0.4766], ["O", 0.761, 0.0395, 0.7641], ["O", 0.6409, 0.9214, 0.8179], ["O", 0.7496, 0.049, 0.5304], ["Ge", 0.9271, 0.848, 0.4996], ["O", 0.29, 0.5158, 0.9529], ["Hf", 0.2872, 0.3383, 0.9308], ["Hf", 0.8273, 0.0247, 0.5859], ["O", 0.2323, 0.77, 0.9282], ["Hf", 0.5274, 0.7804, 0.841], ["O", 0.9175, 0.6562, 0.8777], ["O", 0.105, 0.6236, 0.988], ["O", 0.7828, 0.5762, 0.7204], ["O", 0.5245, 0.4514, 0.4701], ["O", 0.0689, 0.8361, 0.637], ["Hf", 0.3475, 0.0709, 0.8525], ["Hf", 0.3373, 0.125, 0.745], ["Ge", 0.165, 0.9082, 0.916], ["O", 0.317, 0.8093, 0.6661], ["O", 0.9058, 0.6982, 0.7983], ["O", 0.6629, 0.1528, 0.7048], ["O", 0.5108, 0.8084, 0.6028], ["O", 0.5297, 0.6799, 0.9623], ["O", 0.5022, 0.0299, 0.4797], ["Hf", 0.0311, 0.4225, 0.6594], ["O", 0.1259, 0.2838, 0.9577], ["Hf", 0.1565, 0.7144, 0.6698], ["O", 0.4008, 0.3011, 0.7297], ["O", 0.1499, 0.2801, 0.6376], ["O", 0.2843, 0.173, 0.804], ["Hf", 0.587, 0.2581, 0.6103], ["O", 0.3933, 0.4231, 0.8178], ["Hf", 0.0179, 0.7839, 0.8415], ["O", 0.664, 0.4783, 0.8591], ["O", 0.5906, 0.9222, 0.6607], ["Hf", 0.7932, 0.5993, 0.8381], ["Hf", 0.5817, 0.5657, 0.9158], ["Hf", 0.3491, 0.4653, 0.7576], ["O", 0.1924, 0.4055, 0.7771], ["O", 0.0119, 0.4587, 0.7193], ["O", 0.5015, 0.8127, 0.7297], ["O", 0.4748, 0.4146, 0.9043], ["O", 0.2957, 0.6138, 0.7266], ["O", 0.4255, 0.037, 0.6973], ["Hf", 0.3331, 0.7825, 0.7478], ["Hf", 0.2681, 0.6272, 0.8929], ["O", 0.4425, 0.6547, 0.8803], ["O", 0.9104, 0.4117, 0.4394], ["O", 0.6131, 0.1256, 0.9806], ["O", 0.1138, 0.5863, 0.434], ["O", 0.2412, 0.0507, 0.6306], ["O", 0.2014, 0.9787, 0.8692], ["Hf", 0.0908, 0.9608, 0.7447], ["O", 0.4428, 0.9215, 0.8621], ["O", 0.1779, 0.106, 0.7146], ["O", 0.2687, 0.9503, 0.7675], ["O", 0.7191, 0.5127, 0.9506], ["O", 0.9912, 0.9163, 0.7933], ["O", 0.6128, 0.3698, 0.6641], ["O", 0.133, 0.1286, 0.4421], ["O", 0.2872, 0.7125, 0.5661], ["O", 0.3912, 0.8743, 0.9863], ["O", 0.6192, 0.6649, 0.6686], ["Hf", 0.8321, 0.8133, 0.9125], ["O", 0.9842, 0.0827, 0.604], ["O", 0.9587, 0.2446, 0.6777], ["O", 0.521, 0.1683, 0.8558], ["O", 0.2164, 0.5299, 0.6473], ["O", 0.0348, 0.295, 0.8452], ["O", 0.8412, 0.8695, 0.8527], ["O", 0.3952, 0.3555, 0.6219], ["O", 0.8682, 0.4434, 0.8], ["Ge", 0.4369, 0.6853, 0.5777], ["O", 0.9602, 0.9863, 0.4736], ["Hf", 0.0697, 0.109, 0.6565], ["Hf", 0.9393, 0.7412, 0.607], ["Ge", 0.2502, 0.3577, 0.5158], ["O", 0.7544, 0.2828, 0.4798], ["O", 0.9535, 0.2051, 0.7692], ["O", 0.0516, 0.7577, 0.4908], ["Hf", 0.4051, 0.9541, 0.6439], ["O", 0.1338, 0.7958, 0.7254], ["O", 0.0039, 0.6169, 0.6525], ["O", 0.9094, 0.7554, 0.9659], ["O", 0.8709, 0.4305, 0.6333], ["O", 0.0144, 0.8713, 0.9012], ["O", 0.7821, 0.339, 0.7304], ["O", 0.7553, 0.6705, 0.6081], ["O", 0.6362, 0.4357, 0.5883], ["Hf", 0.5326, 0.3539, 0.8475], ["O", 0.1718, 0.6944, 0.8468], ["Hf", 0.1588, 0.6476, 0.5243], ["O", 0.8012, 0.7888, 0.4716], ["O", 0.2184, 0.4493, 0.8814], ["O", 0.726, 0.1552, 0.6114]]}, "structure_after_r2scan": {"lattice_angstrom": [[10.99, 0.0, 0.0], [0.0, 10.99, 0.0], [0.0, 0.0, 32.204]], "sites_fractional": [["Si", 0.0192, 0.03, 0.431], ["Si", 0.2269, 0.2305, 0.4271], ["Si", 0.0002, 0.501, 0.4144], ["Si", 0.2173, 0.6944, 0.4304], ["Si", 0.5252, 0.037, 0.4298], ["Si", 0.7963, 0.3058, 0.4335], ["Si", 0.5391, 0.524, 0.4266], ["Si", 0.7364, 0.7366, 0.4287], ["Ge", 0.1279, 0.3646, 0.3796], ["Si", 0.3764, 0.129, 0.3863], ["Ge", 0.1248, 0.8692, 0.3912], ["Si", 0.379, 0.6212, 0.3865], ["Ge", 0.6382, 0.376, 0.3846], ["Si", 0.8769, 0.1394, 0.3888], ["Ge", 0.6192, 0.8775, 0.3883], ["Si", 0.8726, 0.6383, 0.3812], ["Si", 0.9959, 0.245, 0.3402], ["Ge", 0.251, 0.9978, 0.3442], ["Si", 0.0033, 0.7571, 0.3418], ["Ge", 0.2565, 0.5004, 0.3411], ["Si", 0.5018, 0.252, 0.3433], ["Ge", 0.7522, 0.0049, 0.345], ["Si", 0.4983, 0.7506, 0.3433], ["Ge", 0.7535, 0.5051, 0.3399], ["Si", 0.1236, 0.1264, 0.2986], ["Si", 0.3764, 0.3736, 0.2986], ["Si", 0.1236, 0.6264, 0.2986], ["Si", 0.3764, 0.8736, 0.2986], ["Si", 0.6236, 0.1264, 0.2986], ["Si", 0.8764, 0.3736, 0.2986], ["Si", 0.6236, 0.6264, 0.2986], ["Si", 0.8764, 0.8736, 0.2986], ["Si", 0.9986, 0.0014, 0.2569], ["Si", 0.2514, 0.2486, 0.2569], ["Si", 0.9986, 0.5014, 0.2569], ["Si", 0.2514, 0.7486, 0.2569], ["Si", 0.4986, 0.0014, 0.2569], ["Si", 0.7514, 0.2486, 0.2569], ["Si", 0.4986, 0.5014, 0.2569], ["Si", 0.7514, 0.7486, 0.2569], ["Ge", 0.1236, 0.3736, 0.2142], ["Si", 0.3764, 0.1264, 0.2142], ["Ge", 0.1236, 0.8736, 0.2142], ["Si", 0.3764, 0.6264, 0.2142], ["Ge", 0.6236, 0.3736, 0.2142], ["Si", 0.8764, 0.1264, 0.2142], ["Ge", 0.6236, 0.8736, 0.2142], ["Si", 0.8764, 0.6264, 0.2142], ["Si", 0.9986, 0.2486, 0.1706], ["Ge", 0.2514, 0.0014, 0.1706], ["Si", 0.9986, 0.7486, 0.1706], ["Ge", 0.2514, 0.5014, 0.1706], ["Si", 0.4986, 0.2486, 0.1706], ["Ge", 0.7514, 0.0014, 0.1706], ["Si", 0.4986, 0.7486, 0.1706], ["Ge", 0.7514, 0.5014, 0.1706], ["Si", 0.1236, 0.1264, 0.128], ["Si", 0.3764, 0.3736, 0.128], ["Si", 0.1236, 0.6264, 0.128], ["Si", 0.3764, 0.8736, 0.128], ["Si", 0.6236, 0.1264, 0.128], ["Si", 0.8764, 0.3736, 0.128], ["Si", 0.6236, 0.6264, 0.128], ["Si", 0.8764, 0.8736, 0.128], ["Si", 0.995, 0.0049, 0.0831], ["Si", 0.2523, 0.2478, 0.0866], ["Si", 0.9994, 0.4996, 0.0885], ["Si", 0.2446, 0.7538, 0.0881], ["Si", 0.502, 0.9952, 0.0869], ["Si", 0.7548, 0.2465, 0.083], ["Si", 0.5002, 0.4998, 0.0849], ["Si", 0.7477, 0.75, 0.0859], ["Ge", 0.1293, 0.3796, 0.0459], ["Si", 0.3733, 0.1161, 0.0464], ["Ge", 0.1098, 0.8632, 0.0426], ["Si", 0.3765, 0.6392, 0.0474], ["Ge", 0.6171, 0.3645, 0.0405], ["Si", 0.8874, 0.1352, 0.034], ["Ge", 0.6248, 0.8729, 0.0408], ["Si", 0.8668, 0.6142, 0.0475], ["Si", 0.0092, 0.2919, 0.994], ["Ge", 0.2637, 0.9715, 0.0038], ["Si", 0.9927, 0.7165, 0.0034], ["Ge", 0.2277, 0.5421, 0.0057], ["Si", 0.5016, 0.2178, 0.0014], ["Ge", 0.7245, 0.0233, 0.995], ["Si", 0.4753, 0.7675, 0.0007], ["Ge", 0.7714, 0.4714, 0.9992], ["O", 0.4021, 0.2715, 0.9694], ["O", 0.1924, 0.0189, 0.956], ["O", 0.8894, 0.8697, 0.5526], ["O", 0.6668, 0.7125, 0.886], ["O", 0.6395, 0.1313, 0.4324], ["O", 0.9456, 0.0248, 0.7033], ["O", 0.7075, 0.8385, 0.7329], ["Hf", 0.6284, 0.1522, 0.4986], ["O", 0.7689, 0.2117, 0.8385], ["O", 0.2099, 0.2392, 0.5477], ["O", 0.777, 0.8883, 0.6245], ["Hf", 0.6283, 0.1152, 0.8133], ["Ge", 0.6428, 0.7967, 0.6341], ["O", 0.2776, 0.2279, 0.883], ["O", 0.3534, 0.4446, 0.5399], ["O", 0.548, 0.2635, 0.5422], ["Ge", 0.3453, 0.5188, 0.6229], ["O", 0.4382, 0.1301, 0.611], ["O", 0.7498, 0.9545, 0.946], ["Hf", 0.5758, 0.3277, 0.7266], ["O", 0.5883, 0.2901, 0.7887], ["Hf", 0.8321, 0.1698, 0.7213], ["Hf", 0.528, 0.4503, 0.5298], ["O", 0.6562, 0.6999, 0.8003], ["O", 0.8942, 0.3763, 0.9809], ["O", 0.1256, 0.4745, 0.5118], ["Hf", 0.5845, 0.9819, 0.7231], ["O", 0.6377, 0.6295, 0.4391], ["Ge", 0.8918, 0.2853, 0.8163], ["Hf", 0.6969, 0.5142, 0.6379], ["O", 0.397, 0.7226, 0.8019], ["O", 0.5245, 0.6298, 0.5412], ["O", 0.524, 0.507, 0.741], ["O", 0.2808, 0.3034, 0.467], ["O", 0.4881, 0.0709, 0.7705], ["O", 0.0216, 0.6562, 0.5669], ["Hf", 0.7841, 0.8684, 0.7917], ["Hf", 0.1923, 0.3385, 0.8337], ["Ge", 0.8574, 0.4725, 0.7449], ["Hf", 0.6104, 0.6759, 0.7358], ["Hf", 0.2689, 0.2169, 0.6043], ["O", 0.2692, 0.7062, 0.4762], ["O", 0.7443, 0.0461, 0.7649], ["O", 0.6257, 0.928, 0.8191], ["O", 0.7387, 0.0547, 0.5292], ["Ge", 0.9141, 0.8523, 0.4994], ["O", 0.2824, 0.5194, 0.9537], ["Hf", 0.2763, 0.3416, 0.9321], ["Hf", 0.8118, 0.0287, 0.5854], ["O", 0.2133, 0.7741, 0.9295], ["Hf", 0.5157, 0.7863, 0.8443], ["O", 0.9063, 0.6628, 0.879], ["O", 0.095, 0.6202, 0.9883], ["O", 0.7688, 0.5878, 0.7245], ["O", 0.5117, 0.4523, 0.4691], ["O", 0.0485, 0.8423, 0.6375], ["Hf", 0.3314, 0.0769, 0.8521], ["Hf", 0.3212, 0.1307, 0.7455], ["Ge", 0.1522, 0.9149, 0.9169], ["O", 0.3001, 0.8113, 0.6578], ["O", 0.8916, 0.705, 0.7996], ["O", 0.6442, 0.1576, 0.7055], ["O", 0.5011, 0.8147, 0.6009], ["O", 0.5227, 0.6828, 0.9636], ["O", 0.494, 0.0314, 0.4791], ["Hf", 0.013, 0.4277, 0.6596], ["O", 0.1149, 0.2865, 0.9584], ["Hf", 0.1439, 0.7226, 0.6692], ["O", 0.3837, 0.3058, 0.7303], ["O", 0.1324, 0.2871, 0.6379], ["O", 0.2667, 0.1802, 0.8041], ["Hf", 0.5696, 0.2624, 0.6094], ["O", 0.3811, 0.427, 0.8179], ["Hf", 0.0045, 0.7913, 0.8429], ["O", 0.6513, 0.4843, 0.8593], ["O", 0.5725, 0.9245, 0.6616], ["Hf", 0.7798, 0.6082, 0.8397], ["Hf", 0.5703, 0.5685, 0.9173], ["Hf", 0.3334, 0.4706, 0.7585], ["O", 0.1768, 0.4143, 0.7787], ["O", 0.9948, 0.4646, 0.7193], ["O", 0.4789, 0.8163, 0.7311], ["O", 0.4634, 0.4169, 0.9045], ["O", 0.2809, 0.6222, 0.7287], ["O", 0.4054, 0.038, 0.6977], ["Hf", 0.3162, 0.7864, 0.7535], ["Hf", 0.2543, 0.6322, 0.8945], ["O", 0.4288, 0.6603, 0.8829], ["O", 0.9047, 0.4111, 0.4394], ["O", 0.6061, 0.1314, 0.9811], ["O", 0.1078, 0.5902, 0.4328], ["O", 0.2233, 0.0584, 0.6312], ["O", 0.1861, 0.9827, 0.8692], ["Hf", 0.0757, 0.9673, 0.7454], ["O", 0.4264, 0.9265, 0.8627], ["O", 0.1622, 0.1114, 0.715], ["O", 0.2518, 0.9577, 0.7702], ["O", 0.7088, 0.5152, 0.9514], ["O", 0.9765, 0.9215, 0.7937], ["O", 0.5941, 0.3736, 0.6634], ["O", 0.127, 0.1285, 0.4422], ["O", 0.2753, 0.7205, 0.5635], ["O", 0.386, 0.8767, 0.9857], ["O", 0.6051, 0.6704, 0.6694], ["Hf", 0.8219, 0.8185, 0.9148], ["O", 0.9657, 0.0889, 0.6049], ["O", 0.941, 0.2505, 0.6782], ["O", 0.5045, 0.1738, 0.8556], ["O", 0.2054, 0.5385, 0.6472], ["O", 0.0201, 0.3011, 0.8459], ["O", 0.8255, 0.8724, 0.8538], ["O", 0.3779, 0.3616, 0.6207], ["O", 0.8537, 0.4492, 0.801], ["Ge", 0.4246, 0.6946, 0.5753], ["O", 0.9514, 0.9899, 0.4735], ["Hf", 0.0523, 0.1152, 0.6574], ["Hf", 0.9252, 0.7436, 0.6067], ["Ge", 0.2343, 0.3627, 0.5152], ["O", 0.7434, 0.2874, 0.4797], ["O", 0.9335, 0.214, 0.77], ["O", 0.0354, 0.7586, 0.4896], ["Hf", 0.3892, 0.9613, 0.6429], ["O", 0.1245, 0.8064, 0.7247], ["O", 0.9911, 0.6211, 0.6516], ["O", 0.9037, 0.7589, 0.9669], ["O", 0.8519, 0.4368, 0.6342], ["O", 0.0001, 0.881, 0.9021], ["O", 0.7646, 0.3479, 0.7299], ["O", 0.7407, 0.6748, 0.6081], ["O", 0.6195, 0.4409, 0.5875], ["Hf", 0.5208, 0.3598, 0.8481], ["O", 0.1589, 0.7014, 0.8478], ["Hf", 0.146, 0.6533, 0.5231], ["O", 0.7875, 0.7932, 0.4718], ["O", 0.207, 0.4548, 0.8823], ["O", 0.7061, 0.1565, 0.6106]]}, "definitions": "The barrier for holes is the channel's valence edge less the insulator's, and that for electrons is the insulator's conduction edge less the channel's. By our own rule, the glass's valence edge passes over one filled level for every 20 anions, which in oxides usually puts it 0.2 to 0.7 eV under the highest, and with nitrogen can put it further. Its conduction edge passes over up to as many empty levels that are spread over fewer than ten atoms.", "run_times": ["r²SCAN and HSE06 on the channel's crystal in our DFT code (8 atoms): 120 s on 16 vCPUs (Intel Xeon).", "melt, quench and vibrations of the glass with PET-MAD, 6 runs (105 atoms): 1,122 to 1,193 s each on 4 vCPUs (Intel Xeon).", "r²SCAN relaxation of the glass in our DFT code, 6 runs (105 atoms): 299 to 1,637 s each on 16 vCPUs (Intel Xeon).", "levels of the glass in our DFT code, once with HSE06 and twice with dielectric-dependent PBE0, 6 runs (105 atoms): 559 to 3,301 s each on 16 vCPUs (Intel Xeon).", "melt and quench of the insulator on the channel with PET-MAD, 10 runs (224 atoms): 537 to 1,112 s each on 16 vCPUs (AMD EPYC, Intel Xeon).", "r²SCAN relaxation of the stack in our DFT code, 10 runs (224 atoms): 245 to 516 s each on 16 vCPUs (AMD EPYC, Intel Xeon)."]}